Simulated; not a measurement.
{"formula": "LaZnSn", "space_group": "P6_3/mmc", "property": "phonon spectrum", "method": {"name": "harmonic phonons by finite displacements in r²SCAN", "program": "The DFT code for the forces and phonopy 4.13 for the interpolation, with our own scripts for the force constants and sums", "known_error": "In our tests on crystals that r²SCAN makes metals without moments, the entropy at 298 K was typically 2% from the measured one and at worst 13% too low (13 crystals), the highest optical frequency at Γ, without any longitudinal shift, typically 4% and at worst 14% (14), and the zone's boundary wasn't tested."}, "notes": ["The force constants are from frozen waves at 4 distinct wavevectors, on a superlattice that is at least 9 Å across.", "The electrons are smeared by 0.15 eV, which weakens any anomaly that comes from the Fermi surface.", "On a superlattice under 10 Å across the displacements may be off by 5% or more, since it has few of the long waves on which they rest.", "The sums over the modes are given whether or not the crystal survives to each temperature, and leave out anharmonicity, thermal expansion and the electrons' part.", "The k-points can move a metal's low modes far: in our tests a denser mesh raised one by half in one metal, and made a large imaginary one real in another.", "An instability that the Fermi surface causes between the calculated wavevectors could be missed, as could a weak one to a uniform strain.", "The Debye temperature is that of a Debye spectrum with the same mean frequency, and can lie far from the usual one, which rests on the sound waves.", "The dispersion's lines are in the reciprocal axes of the conventional cell, and run from Γ up to the wave that doubles the primitive cell. A point with * is interpolated, which is least sure for the lowest branches, and can make a real mode imaginary. On a superlattice under 10 Å across, a low mode with * can be off by half or more, as one was in our test of HfVGe.", "The values leave out spin–orbit coupling."], "structure": {"cell": {"a": 4.581, "c": 17.359}, "sites": [["La", "2a", 0, 0, 0], ["La", "2b", 0, 0, 0.25], ["Zn", "4f", "1/3", "2/3", 0.1557], ["Sn", "4f", "1/3", "2/3", 0.617]], "relaxed_in": "r²SCAN", "starting_structure": "a calculated one from the Materials Project"}, "values": {"has_imaginary_modes": false, "highest_frequency_cm-1": 188, "optical_frequencies_at_gamma_cm-1": [46, 46, 56, 56, 61, 62, 87, 88, 88, 89, 89, 103, 104, 104, 104, 105, 112, 122, 130, 131, 131, 133, 133, 135, 135, 182, 182, 183, 183, 184, 184, 185, 185], "frequencies_at_zone_boundary_cm-1": {"A": [26, 26, 26, 26, 32, 32, 72, 72, 72, 72, 81, 81, 100, 100, 100, 100, 105, 105, 107, 107, 128, 128, 132, 132, 132, 132, 135, 135, 182, 182, 182, 182, 184, 184, 184, 184], "M": [52, 57, 67, 72, 73, 77, 79, 80, 82, 85, 87, 92, 95, 97, 98, 103, 105, 105, 112, 116, 123, 126, 134, 134, 138, 140, 140, 142, 169, 170, 176, 177, 178, 178, 185, 186], "L": [55, 55, 69, 69, 75, 75, 79, 79, 86, 86, 86, 86, 97, 97, 101, 101, 104, 104, 115, 115, 124, 124, 134, 134, 139, 139, 141, 141, 170, 170, 177, 177, 178, 178, 186, 186]}, "dispersion_cm-1": {"(ζ, 0, 0)": {"ζ = 0": [0, 0, 0, 46, 46, 56, 56, 61, 62, 87, 88, 88, 89, 89, 103, 104, 104, 104, 105, 112, 122, 130, 131, 131, 133, 133, 135, 135, 182, 182, 183, 183, 184, 184, 185, 185], "ζ = 1/4*": [50, 50, 56, 58, 63, 64, 65, 82, 84, 86, 88, 91, 92, 94, 102, 103, 104, 105, 108, 114, 114, 120, 123, 125, 134, 135, 137, 137, 180, 180, 181, 181, 181, 182, 185, 186], "ζ = 1/2": [52, 57, 67, 72, 73, 77, 79, 80, 82, 85, 87, 92, 95, 97, 98, 103, 105, 105, 112, 116, 123, 126, 134, 134, 138, 140, 140, 142, 169, 170, 176, 177, 178, 178, 185, 186]}, "(ζ, ζ, 0)": {"ζ = 0": [0, 0, 0, 46, 46, 56, 56, 61, 62, 87, 88, 88, 89, 89, 103, 104, 104, 104, 105, 112, 122, 130, 131, 131, 133, 133, 135, 135, 182, 182, 183, 183, 184, 184, 185, 185], "ζ = 1/3*": [56, 56, 75, 76, 76, 76, 78, 78, 83, 83, 94, 95, 95, 103, 103, 110, 110, 111, 111, 113, 113, 116, 138, 138, 140, 140, 143, 143, 161, 161, 176, 176, 178, 178, 187, 188], "ζ = 1/2": [52, 57, 67, 72, 73, 77, 79, 80, 82, 85, 87, 92, 95, 97, 98, 103, 105, 105, 112, 116, 123, 126, 134, 134, 138, 140, 140, 142, 169, 170, 176, 177, 178, 178, 185, 186]}, "(0, 0, ζ)": {"ζ = 0": [0, 0, 0, 46, 46, 56, 56, 61, 62, 87, 88, 88, 89, 89, 103, 104, 104, 104, 105, 112, 122, 130, 131, 131, 133, 133, 135, 135, 182, 182, 183, 183, 184, 184, 185, 185], "ζ = 1/4*": [13, 13, 17, 38, 38, 47, 63, 63, 73, 81, 81, 86, 95, 95, 103, 103, 104, 105, 105, 110, 124, 130, 131, 131, 133, 133, 135, 135, 182, 182, 183, 183, 184, 184, 185, 185], "ζ = 1/2": [26, 26, 26, 26, 32, 32, 72, 72, 72, 72, 81, 81, 100, 100, 100, 100, 105, 105, 107, 107, 128, 128, 132, 132, 132, 132, 135, 135, 182, 182, 182, 182, 184, 184, 184, 184]}}, "density_of_states": {"bin_width_cm-1": 10, "percent_of_modes": [0, 0, 0, 1, 1, 6, 5, 10, 10, 7, 11, 8, 6, 12, 2, 0, 2, 8, 13]}, "mean_frequency_cm-1": 116, "mean_frequency_by_element_cm-1": {"La": 103, "Zn": 131, "Sn": 115}, "debye_temperature_of_the_mean_frequency_K": 223, "widest_gap_cm-1": 18, "branch_groups": [{"branches": 28, "range_cm-1": [0, 143], "kinetic_energy_percent": {"La": 40, "Sn": 36, "Zn": 23}}, {"branches": 8, "range_cm-1": [161, 188], "kinetic_energy_percent": {"Zn": 68, "Sn": 23}}], "zero_point_energy_meV_per_atom": 21.6, "vibrational_free_energy_meV_per_atom": {"50 K": 21, "100 K": 15, "200 K": -11, "298 K": -49, "600 K": -208, "1000 K": -480}, "vibrational_entropy_J_per_K_mol_atoms": {"50 K": 5.8, "100 K": 16.8, "200 K": 31.9, "298 K": 41.5, "600 K": 58.6, "1000 K": 71.3}, "isochoric_heat_capacity_J_per_K_mol_atoms": {"50 K": 11.4, "100 K": 19.6, "200 K": 23.4, "298 K": 24.2, "600 K": 24.8, "1000 K": 24.9}, "isochoric_specific_heat_at_298_K_J_per_g_K": 0.225, "mean_on_site_force_constant_N_per_m": {"La": 96, "Zn": 75, "Sn": 102}, "rms_displacement_along_one_axis_at_298_K_Å": {"La": 0.085, "Zn": 0.108, "Sn": 0.085}, "rms_displacement_along_one_axis_at_0_K_Å": {"La": 0.036, "Zn": 0.049, "Sn": 0.038}, "rms_displacement_by_axis_at_298_K_Å": {"La": {"c": 0.084, "perpendicular to c": 0.085}, "Zn": {"c": 0.139, "perpendicular to c": 0.089}, "Sn": {"c": 0.092, "perpendicular to c": 0.08}}}, "ground_state": {"method": "r²SCAN", "program": "dft", "energy_above_hull_meV_per_atom": 0, "magnetic_order": "none"}, "notes_on_the_results": {"notes": ["The zone's boundary is listed only where a wave doubles the cell. The softest mode there has 42% of its kinetic energy on La, 37% on Sn and 21% on Zn, and moves the atoms mostly perpendicular to c."]}, "run_times": {"this_property": ["r²SCAN single point (12 atoms, 400 k-points): 29 s on 4 vCPUs (AMD EPYC).", "r²SCAN single point, 25 runs: from 48 s (12 atoms, 400 k-points) to 2.5 min (24 atoms, 200 k-points) on 16 vCPUs, summing to 41 min.", "phonopy, phonon spectrum and thermal properties from given force constants (12 atoms): 2 s on 4 vCPUs (AMD EPYC).", "phonopy, phonon density of states from given force constants (12 atoms): 2 s on 4 vCPUs (AMD EPYC).", "phonopy, phonon dispersion from given force constants (12 atoms): 2 s on 4 vCPUs (AMD EPYC).", "Together these used 11 vCPU-hours."]}}